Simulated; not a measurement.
{"formula": "Sr2O(CN2)", "space_group": "R-3m", "property": "doping limits", "method": {"name": "r²SCAN supercells of the charged native defects, at one k-point, corrected for their size, and set against HSE06's band edges", "program": "VASP 6.6.1, with our DFT code for the band edges and the permittivity, and pydefect 0.10.1 for the correction", "known_error": "Where two crystals' limits differed by 0.75 eV or more, the one with the lower value had reached the higher measured carrier density in 26 of 26 p-type pairs, mostly against three oxides, and 36 of 47 n-type ones, and in wide gaps the limits can be too hopeful by 0.7 eV or more."}, "notes": ["The limits are from vacancies of Sr, C, O and N; the vacancy of a whole CN₂ ion; interstitial Sr, C, O and N; the antisites O on N, O on Sr, O on C, N on Sr, N on C, Sr on O, Sr on N, C on O, N on O and C on N. Net charges are in brackets, with any spin. With its electrons paired, each is taken at its usual charges, or, if it has none, at growing charges of both signs, up to one that is too great for it, and beyond 4 only as far as its ions' full charges lead. Unpaired electrons are tried where one of those states has a level for them. A listed state needn't be the defect's stable one anywhere in the gap, and at a high charge may include carriers that the host traps beside it. No molecular ion was calculated as an interstitial. The supercell has 48 atoms, and its images lie 9.9 Å apart. There, at one mean-value k-point, away from Γ, VASP relaxed 136 defect structures with PBEsol, and then, with r²SCAN, each defect's best at each charge that it held. A relaxation stops, often at its first step in the second functional, once it is predicted to gain under 4 meV more in the first or 8 meV in the second, and that gain is counted. One that runs out of steps may have up to 50 meV left. The size correction (after Kumagai and Oba) uses a static permittivity of 10.6 to 11.8 by axis.", "A limit is the Fermi level at which the first of these native defects costs nothing, and says nothing of whether a dopant dissolves or is shallow.", "The remaining notes are on the crystal's structure and ground state.", "The gap in r²SCAN is typically 20 to 30% too narrow, by our tests."], "caution": "Some of these results are doubtful; see the notes after them.", "structure": {"cell": {"a": 3.806, "c": 24.217}, "sites": [["Sr", "6c", 0, 0, 0.2268], ["C", "3a", 0, 0, 0], ["O", "3b", 0, 0, 0.5], ["N", "6c", 0, 0, 0.0507]], "relaxed_in": "r²SCAN", "starting_structure": "a calculated one, made by putting other elements into a structure from the Materials Project or the Crystallography Open Database and relaxing it with the learned potential PET-OMat"}, "values": {"host_band_gap_eV": 4.91, "p_type_limit_above_valence_band_eV": 1.52, "n_type_limit_below_conduction_band_eV": 0.69, "growth_for_these_limits": "the best for each doping"}, "ground_state": {"method": "r²SCAN", "program": "our DFT code", "energy_above_hull_meV_per_atom": 27, "magnetic_order": "none"}, "notes_on_the_results": {"notes": ["Aligned by the mean electrostatic potential, HSE06's valence-band top lies 0.56 eV below r²SCAN's, and its conduction-band bottom 0.32 eV above r²SCAN's, whose gap is 4.03 eV with the supercell's settings. The chemical potentials are bounded by the crystal's competing phases, calculated in our DFT code with r²SCAN at 0 K, and by N₂ and O₂ at 1000 K and 1 bar, with free energies from CODATA and the NIST-JANAF tables. Any lower form of its own formula is ignored. These energies put the crystal 27 meV per atom above its competing phases of other formulas, which is within the functional's error, so it is taken as level with them, which narrows the chemical potentials' range or fixes them.", "p-type limit: 1.52 eV, counted from the valence-band top into the gap. With the Fermi level there, the N vacancy (+) costs nothing. This is with chemical potentials, counted from the elements at 0 K, of −1.87 eV for Sr, 0.00 eV for C, −4.08 eV for O and −1.03 eV for N, in equilibrium with elemental C, N₂ gas at 1000 K and 1 bar, solid SrO from the Materials Project and solid SrCN₂ from the Materials Project.", "In that growth, with the Fermi level at the valence-band top, the formation energies, in the order in which the donors would pin it, are −1.52 eV for the N vacancy (+), −2.93 eV for the CN₂ vacancy (2+), −2.37 eV for the O vacancy (2+), −0.90 eV for O on N (+), −1.58 eV for interstitial Sr (2+), −2.14 eV for Sr on N (3+), −0.65 eV for the O vacancy (+, spin 1/2), −0.59 eV for the CN₂ vacancy (+, spin 1/2), −0.64 eV for interstitial C (4+), −0.08 eV for Sr on N (2+, spin 1/2), 1.29 eV for interstitial C (3+, spin 1/2), 0.85 eV for N on C (+), 1.27 eV for interstitial Sr (+, spin 1/2), 5.72 eV for interstitial N (3+), 2.70 eV for interstitial N (+, spin 1), 2.91 eV for Sr on N (+, spin 1), 3.26 eV for C on O (+, spin 1/2), 6.53 eV for C on O (2+), 7.76 eV for O on C (2+), 7.33 eV for N on Sr (+) and 7.41 eV for O on C (+, spin 1/2). Where a defect costs more at a greater charge, by these energies it never takes that charge with the Fermi level in the gap. For a lower form of interstitial N (3+), Sr on O (2+) and Sr on O (4+) there is only a rough estimate from PBEsol, by which each would pin the Fermi level later. Around the N vacancy (+), its nearest C (at first 1.23 Å away) moves about 0.4 Å inwards.", "n-type limit: 0.69 eV, counted from the conduction-band bottom into the gap. With the Fermi level there, the Sr vacancy (2−) and N on O (−) cost nothing. This is with chemical potentials, counted from the elements at 0 K, of −1.23 eV for Sr, 0.00 eV for C, −4.72 eV for O and −1.35 eV for N, in equilibrium with elemental C, solid SrO from the Materials Project and solid SrCN₂ from the Materials Project.", "In that growth, with the Fermi level at the conduction-band bottom, the formation energies, in the order in which the acceptors would pin it, are −1.37 eV for the Sr vacancy (2−), −0.69 eV for N on O (−), −0.29 eV for C on N (−), −0.49 eV for interstitial O (2−), 0.98 eV for interstitial N (3−), 0.80 eV for C on O (2−), 1.91 eV for the C vacancy (4−), 1.46 eV for the N vacancy (3−), 1.52 eV for N on Sr (3−), 1.57 eV for the N vacancy (2−, spin 1/2), 1.78 eV for interstitial N (2−, spin 1/2), 2.76 eV for the C vacancy (3−, spin 1/2), 5.14 eV for Sr on N (4−, spin 1/2), 2.97 eV for N on Sr (2−, spin 1/2), 1.52 eV for the N vacancy (−), 4.66 eV for Sr on N (3−, spin 1), 3.13 eV for O on Sr (2−), 1.72 eV for C on O (−, spin 1/2), 1.74 eV for interstitial N (−), 4.45 eV for Sr on N (2−, spin 1/2), 2.39 eV for the Sr vacancy (−, spin 1/2), 2.61 eV for interstitial O (−, spin 1/2), 10.93 eV for Sr on O (4−), 5.71 eV for O on C (2−), 10.28 eV for Sr on O (3−, spin 1/2), 4.87 eV for Sr on N (−), 10.26 eV for Sr on O (2−), 5.44 eV for N on Sr (−, spin 1), 6.75 eV for O on C (−, spin 1/2) and 7.49 eV for O on Sr (−, spin 1/2). Where a defect costs more at a greater charge, by these energies it never takes that charge with the Fermi level in the gap. For O on Sr (4−), O on C (4−), O on C (6−), a lower form of N on Sr (−, spin 1), N on Sr (5−), a lower form of Sr on O (2−) and Sr on O (−) there is only a rough estimate from PBEsol, by which each would pin the Fermi level later. Around the Sr vacancy (2−), its 3 nearest N (at first 2.58 Å away) move about 0.25 Å outwards, and its 3 nearest O (at first 2.64 Å away) move about 0.25 Å outwards.", "HSE06 often falls short in a gap this wide. DD-RSH-CAM, a hybrid whose exact exchange follows the crystal's screening in r²SCAN, puts the band edges 6.4 eV apart, by our DFT code and without spin–orbit coupling. In oxides that is often 0.5 eV or more too wide. With its edges in place of HSE06's, the same defects would give a p-type limit of 2.48 eV and an n-type limit of 1.20 eV. In our tests on four oxides and nitrides, published n-type limits lay within about 0.2 eV of DD-RSH-CAM's, and three p-type ones between the two hybrids'.", "The N vacancy (3+), the N vacancy (2+), interstitial N (2+), O on Sr (2+), O on Sr (+), O on C (4+), O on C (3+), N on Sr (3+), N on Sr (2+), Sr on N (5+), Sr on N (4+), C on O (4+) and C on O (3+) are left out, since each doesn't hold that charge here, and takes electrons from the valence band or from distant atoms. C on O (4−) and C on O (3−) are left out, since each doesn't hold that charge here, and gives electrons to the conduction band or to distant atoms. Whether a defect holds a charge was tested only in PBEsol or r²SCAN, so a state that is left out might be held with the Fermi level between r²SCAN's band edge and HSE06's. A hole or an electron in a wide orbital that is made of a band's own states is taken to move with that band's edge from r²SCAN to HSE06. The formation energies above include that change, which is 2.24 eV for interstitial N (3+), 2.24 eV for C on O (2+) and 0.56 eV for O on Sr (−, spin 1/2)."]}, "run_times": {"this_property": ["Our DFT code, r²SCAN single point (6 atoms, 100 k-points): 4 s on 4 vCPUs (AMD EPYC).", "Our DFT code, HSE06 single point with band energies (6 atoms, 50 k-points, bands at 2 k-points): 16 s on 16 vCPUs (AMD EPYC).", "Our DFT code, r²SCAN single point with band energies (6 atoms, 256 k-points, bands at 4 k-points): 6 s on 4 vCPUs (AMD EPYC).", "Our DFT code, r²SCAN DFPT Γ-point phonons, permittivity and Born charges with their ground state (6 atoms, 100 k-points, further k-points of its own for the field's response): 22 s on 4 vCPUs (AMD EPYC).", "pydefect, finite-size charge corrections, 198 runs: 2 to 3 s each on 4 vCPUs, summing to 7.5 min.", "Our DFT code, r²SCAN DFPT permittivity and Born charges with their ground state (6 atoms, 100 k-points, further k-points of its own for the field's response): 15 s on 4 vCPUs (AMD EPYC).", "Our DFT code, RPA@r²SCAN dielectric matrix at one q-point with its ground state (6 atoms, 4 k-points, 909 empty bands, 150 eV screening cutoff): 6 s on 16 vCPUs (Intel Xeon).", "Our DFT code, DD-RSH-CAM single point (6 atoms, 50 k-points): 12 s on 16 vCPUs (Intel Xeon).", "Our DFT code, DD-RSH-CAM's screened stand-in single point with band energies (6 atoms, 50 k-points, bands at 2 k-points): 12 s on 16 vCPUs (AMD EPYC).", "Its runs, timed or not, include those on the perfect crystal, and any on an element, but not those behind its hull of competing phases."]}}